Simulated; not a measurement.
{"formula": "Zn3Se2S", "space_group": "Cc", "property": "point defect", "of": {"defect": "N on S's site"}, "method": {"name": "r²SCAN supercell at one k-point, searched from several starting structures in PBEsol, corrected for its size, and set against HSE06's band edges", "program": "VASP 6.6.1, with our DFT code for the band edges and the permittivity, and pydefect 0.10.1 for the correction", "known_error": "Twenty-four acceptors' levels were 0.26 eV from measured ones on average, and mostly too deep; formation energies were 0.5 eV off for Schottky and Frenkel pairs, nearly all in halides, and a like calculation of neutral oxygen vacancies was 0.8 eV off."}, "notes": ["Charges from +1 to −1 were calculated, in a supercell of 48 atoms whose images lie 10.4 Å apart. There, at one mean-value k-point, away from Γ, VASP relaxed ten defect structures with PBEsol, and then, with r²SCAN, the best at each charge that the defect held. A relaxation stops, often at its first step in the second functional, once it is predicted to gain under 4 meV more in the first or 8 meV in the second, and that gain is counted. One that runs out of steps may have up to 50 meV left. The size correction (after Kumagai and Oba) uses a static permittivity of 9.2.", "N₂ is taken as no richer than at 1000 K and 1 bar, and all else is at 0 K.", "The remaining notes are on the crystal's structure and ground state.", "The gap in r²SCAN is typically 20 to 30% too narrow, by our tests."], "caution": "Some of these results are doubtful; see the notes after them.", "values": {"host_band_gap_eV": 2.67, "stable_charges": [0, -1], "transition_levels": [{"charges": "0/-1", "above_valence_band_eV": 0.09, "below_conduction_band_eV": 2.59, "kind": "shallow acceptor"}], "formation_energy_with_fermi_level_at_valence_band_top_eV": {"+1": 3.43, "0": 2.75, "-1": 2.83}, "formation_energy_with_fermi_level_in_mid_gap_eV": 1.49, "growth_for_these_energies": {"favours_the_defect": "most", "chemical_potentials_from_elements_at_0_K_eV": {"N": -1.03, "S": -1.96}, "in_equilibrium_with": ["the phases into which the crystal would decompose, in its place", "N₂ gas at 1000 K and 1 bar", "elemental Zn", "solid ZnS from the Materials Project"]}}, "structure": {"cell": {"a": 6.825, "b": 11.823, "c": 6.822, "beta": 109.44}, "sites": [["Zn", "4a", 0, 0.0775, 0], ["Zn", "4a", 0.0034, 0.2432, 0.513], ["Zn", "4a", 0.0186, 0.4165, 0.0135], ["Se", "4a", 0.3817, 0.084, 0.1335], ["Se", "4a", 0.3826, 0.2521, 0.6334], ["S", "4a", 0.3823, 0.4187, 0.1342]], "relaxed_in": "r²SCAN", "starting_structure": "a calculated one from the Alexandria database"}, "ground_state": {"method": "r²SCAN", "program": "our DFT code", "energy_above_hull_meV_per_atom": 5, "magnetic_order": "none"}, "notes_on_the_results": {"notes": ["Aligned by the mean electrostatic potential, HSE06's valence-band top lies 0.36 eV below r²SCAN's, and its conduction-band bottom 0.21 eV above r²SCAN's, whose gap is 2.10 eV with the supercell's settings. Unless it is said below, a deep level stays put while those edges move, so its depth changes by that edge's shift.", "The level (0/−1) is shallow: no deeper state of its hole was found by a search that began in PBEsol, and a hydrogen-like model with a calculated band mass of 0.54 free-electron masses binds it by roughly 0.086 eV. No positive state was found to be stable in the gap (though the crossing (+1/−1) lies only 0.30 eV inside the valence band).", "At a charge of −1, it has 4 Zn at 1.96 Å, where S had 4 Zn at 2.35 Å.", "At a charge of +1 it or the atoms near it can rearrange, but the best such structure that was found misses being stable by 0.68 eV where it comes nearest: it has 1 S at 1.83 Å and 3 Zn at 2.03 Å, where S had 4 Zn at 2.35 Å (of which 1 Zn is now 4.08 Å away), and lies 1.1 Å off the site, and one S atom has moved 1.1 Å towards the defect's site.", "These energies put the crystal 5 meV per atom above its competing phases of other formulas, which is within the functional's error, so it is taken as level with them, which narrows the chemical potentials' range or fixes them.", "Only the nearest neighbours are listed, so longer bonds may be left out. HSE06 often makes so wide a gap too narrow, by a few tenths of an eV or, in the widest, by over 2 eV, so levels may lie further from one edge or both than is given, and one just inside the true gap may be missed. The edges' error also passes into the formation energies of charged states, and of those with a shallow or localised carrier."]}, "run_times": {"this_property": ["Our DFT code, r²SCAN single point (12 atoms, 36 k-points): 8 s on 4 vCPUs (AMD EPYC 9R45).", "Our DFT code, HSE06 single point with band energies (12 atoms, 36 k-points, bands at 1 k-point): 87 s on 16 vCPUs (AMD EPYC).", "Our DFT code, r²SCAN single point with band energies (12 atoms, 80 k-points, bands at 4 k-points): 19 s on 4 vCPUs (Intel Xeon).", "Our DFT code, r²SCAN DFPT Γ-point phonons, permittivity and Born charges with their ground state (12 atoms, 4×4×4 k-mesh, 6×6×6 k-mesh for the density and further k-points of its own for the field's response): 2.6 min on 16 vCPUs (AMD EPYC).", "pydefect, finite-size charge corrections, 9 runs: 2 to 3 s each on 4 vCPUs (AMD EPYC), summing to 19 s.", "Its runs, timed or not, include those on the perfect crystal, and any on an element, but not those behind its hull of competing phases."]}}